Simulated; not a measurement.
{"formula": "Fe2AsP3", "space_group": "Pm", "property": "orbital make-up of the electronic states", "method": {"name": "r²SCAN, with Löwdin's projections of the states", "program": "our DFT code", "known_error": "In our tests on 61 crystals, our DFT code and VASP agreed within 0.05 eV on a centre and 1 point on a share nine times in ten, but another choice of orbitals often changes a share by 10 to 60% of itself, and typically moves a centre by 0.1 eV, or by 0.3 for an early metal's d and 0.7 for a metal's p."}, "notes": ["Our DFT code projects the states on free atoms' orbitals, made orthogonal by Löwdin's method, and our own script averages over energy, so counts and shares are approximate.", "A shell's centre is the mean energy of the middle 80% of its filled states, over all its element's atoms, and its marks are the means around their 10% and 90% points. Its count includes its share of the bonds, so a formally empty shell has one too.", "Energies are from the valence-band top, and states are counted down to −12 eV, or −17 for As 4s, As 4p and P 3p. A shell may have gaps between its marks, so its centre is a mean and needn't be a level. Weight in a distant band can pull a mark far out, and the centre too.", "The shares of the highest filled and the lowest empty state are means over any states that are degenerate with them. Those within 0.3 eV can differ, since a flatter band nearby can outweigh that state.", "The rest of the states lies in shells that aren't named, such as most elements' outer s, or in no orbital, as between the atoms. Most metals' empty p shells aren't projected on, so their neighbours' counts and shares take in part of that weight.", "The remaining notes are on the crystal's structure and ground state.", "r²SCAN puts the magnetic metals Cr, Fe and Co too low in energy beside many of their compounds, so one that has been made can seem unstable, most of all where that element is among its competing phases."], "values": {"filled_shells": {"Fe 3d": {"electrons_per_atom": 7.0, "centre_eV": -1.65, "lower_mark_eV": -4.3, "upper_mark_eV": -0.4}, "As 4s": {"electrons_per_atom": 1.6, "centre_eV": -10.95, "lower_mark_eV": -14.0, "upper_mark_eV": -5.1}, "As 4p": {"electrons_per_atom": 3.4, "centre_eV": -3.81, "lower_mark_eV": -9.1, "upper_mark_eV": -0.9}, "P 3p": {"electrons_per_atom": 3.4, "centre_eV": -3.84, "lower_mark_eV": -8.6, "upper_mark_eV": -1.1}}, "shares_within_0.3_eV_of_the_valence_band_top_percent": {"Fe 3d": 77, "P 3p": 12, "As 4p": 8, "the rest": 3}, "shares_within_0.3_eV_of_the_conduction_band_bottom_percent": {"Fe 3d": 78, "P 3p": 15, "As 4p": 4, "the rest": 2}, "shares_of_the_highest_filled_state_percent": {"Fe 3d": 68, "P 3p": 15, "As 4p": 13, "the rest": 4}, "shares_of_the_lowest_empty_state_percent": {"Fe 3d": 77, "P 3p": 16, "As 4p": 5, "the rest": 2}}, "structure": {"cell": {"a": 5.01, "b": 2.759, "c": 5.72, "beta": 90.67}, "sites": [["Fe", "1a", 0, 0, 0], ["Fe", "1b", 0.4839, 0.5, 0.5139], ["As", "1a", 0.8254, 0, 0.3768], ["P", "1a", 0.1757, 0, 0.6466], ["P", "1b", 0.3236, 0.5, 0.1382], ["P", "1b", 0.6671, 0.5, 0.8777]], "relaxed_in": "r²SCAN", "starting_structure": "a calculated one from the Open Quantum Materials Database"}, "ground_state": {"method": "r²SCAN", "program": "our DFT code", "energy_above_hull_meV_per_atom": 29, "magnetic_order": "none"}, "notes_on_the_results": {"notes": ["The remaining notes are on the crystal's structure and ground state.", "At its size, the gap in r²SCAN is typically 20 to 40% too narrow, by our tests, and can be under half the real one."]}, "run_times": {"this_property": ["Our DFT code, r²SCAN single point with density of states (6 atoms, 330 k-points, 2,200-point k-mesh for the density of states): 25 s on 16 vCPUs (AMD EPYC)."]}}